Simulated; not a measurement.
{"formula": "Fe2TiO4", "space_group": "Imma", "property": "relaxed structure and ground state", "method": {"name": "PBEsol", "program": "dft", "in_general": "The crystal is relaxed with density functional theory in a plane-wave PAW code, using PBEsol, a GGA functional, with spin. DFT starts from a learned potential's guess (PET-MAD or PET-OMat) where that lies near the starting structure, and from the starting structure too where the guess goes far. A few collinear magnetic orders are tried wherever a moment survives, and the relaxation keeps the starting symmetry unless such an order lowers it. All this is at 0 K, for perfectly ordered crystals, without zero-point energy, spin–orbit coupling, a Hubbard U or long-range dispersion forces.", "caveats": ["The ground state's runs didn't search the filling of the open d or f shell, so a state of lower energy, perhaps with a gap, may have been missed.", "The real crystal is a cubic inverse spinel, with Ti and Fe mixed on the octahedral sites. This is an ordered model of it, in Imma, whose a and b axes lie at 45° to the cube's."]}, "structure": {"cell": {"a": 5.757, "b": 5.967, "c": 8.416}, "sites": [["Fe", "4c", 0.25, 0.25, 0.25], ["Fe", "4e", 0, 0.25, 0.6367], ["Ti", "4a", 0, 0, 0], ["O", "8h", 0, 0.0089, 0.2363], ["O", "8i", 0.2344, 0.25, 0.0035]], "relaxed_in": "PBEsol", "starting_structure": "a guess, made by putting its elements into the structure of NiFe2O4 from the Materials Project", "before_relaxation": {"space_group": "Imma", "cell": {"a": 6.054, "b": 6.057, "c": 8.507}, "sites": [["Fe", "4c", 0.25, 0.25, 0.25], ["Fe", "4e", 0, 0.25, 0.6225], ["Ti", "4a", 0, 0, 0], ["O", "8h", 0, 0.0135, 0.2477], ["O", "8i", 0.2404, 0.25, 0.0084]]}}, "values": {"volume_Å3_per_atom": 10.32, "density_g_per_cm3": 5.14, "formation_energy_eV_per_atom": -1.859, "band_gap_eV": 0.0, "magnetic_order": "ferrimagnetic", "net_spin_moment_μB_per_formula_unit": 0.27, "largest_atomic_spin_moment_μB": 3.05}, "notes_on_the_results": {"notes": ["Relaxed Fe₂TiO₄: space group Imma, 14 atoms in the primitive cell, 10.32 Å³ per atom, 5.14 g/cm³", "Neighbours: Fe1 has 6 O (4 at 2.04 and 2 at 2.08 Å) [FeO₆ octahedron, angles 85 to 95°]. Fe2 has 4 O (2 at 1.88 and 2 at 1.93 Å) [FeO₄ tetrahedron, angles 105 to 111°]. Ti has 6 O (2 at 1.99 and 4 at 2.01 Å) [TiO₆ octahedron, angles 84 to 96°]. O1 has 3 Fe (1 at 1.88 and 2 at 2.04 Å) and 1 Ti at 1.99 Å. O2 has 2 Fe at 1.93 and 2.08 Å and 2 Ti at 2.01 Å. The shortest Fe–Fe distance is 2.88 Å, Fe–Ti 2.95 Å and Ti–Ti 2.98 Å.", "DFT ends in this structure both from the starting structure and from a learned potential's guess.", "Formation energy: −1.859 eV per atom, from hcp Fe (space group P6_3/mmc, antiferromagnetic in PBEsol, unlike the real metal; PBEsol puts this form 37 meV per atom lower than bcc Fe), ω-Ti (space group P6/mmm; PBEsol puts this form 14 meV per atom lower than hcp Ti) and O₂ molecules.", "Magnetism: ferrimagnetic, with a net moment of 0.27 μB per formula unit (μ₀M = 0.044 T). Spins are parallel out to 2.88 Å, and opposed in all of the Fe1–Fe2 pairs at 3.45 Å and in none of the Fe2–Fe2 pairs at 3.45 Å. The moments within atomic spheres, whose radii are about 0.4 of each atom's shortest bond and so grow with it, are Fe1 −3.05, Fe2 3.04 μB.", "This is the lowest state found from 13 collinear starts. On the structure relaxed from parallel spins, rougher runs with fewer k-points give the states these energies in meV per Fe, by the share of pairs that are opposed: this order (none of Fe1–Fe1 at 2.95 Å, all of Fe1–Fe2 at 3.47 Å and all at 3.54 Å), −81; none of Fe1–Fe1 at 2.95 Å, all of Fe1–Fe2 at 3.47 Å and none at 3.54 Å, −63; none of Fe1–Fe1 at 2.95 Å, half of Fe1–Fe2 at 3.47 Å and half at 3.54 Å, −42; all of Fe1–Fe1 at 2.95 Å, half of Fe1–Fe2 at 3.47 Å and half at 3.54 Å, −25; parallel, 0. With each relaxed and with the full k-points, this state lies 114 meV per Fe below parallel spins. The list leaves out further states, from −42 up.", "Band gap (PBEsol): none, so it is a metal. The density of states at the Fermi level, averaged over about 0.1 eV, is 0.86 per eV per atom. Its spin polarisation is 10%, in favour of the minority spin."]}, "run_times": {"this_calculation": ["The learned potential PET-OMat, first guess at the structure, which DFT may not use (14 atoms): 14 s on 4 vCPUs (AMD EPYC).", "PBEsol single point, 12 runs: from 5 s (14 atoms, 5×5×5 k-mesh, light settings) to 70 s (14 atoms, 5×5×5 k-mesh, spin-polarised, light settings) on 4 vCPUs (Intel Xeon), summing to 5.6 min.", "PBEsol single point, 6 runs (spin-polarised): from 13 s to 34 s (both of those: 28 atoms, 64 k-points, light settings) on 16 vCPUs (Intel Xeon), summing to 2.5 min.", "PBEsol relaxation, 4 runs (spin-polarised): from 31 s (14 atoms, 5×5×5 k-mesh, 7 steps) to 3.1 min (28 atoms, 150 k-points, 7 steps) on 16 vCPUs (Intel Xeon), summing to 5.3 min.", "PBEsol single point with band energies (14 atoms, 576 k-points, bands at 244 k-points, spin-polarised): 35 s on 16 vCPUs (Intel Xeon).", "Together these used 2.6 vCPU-hours."]}}